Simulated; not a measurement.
{"formula": "PtTe2", "space_group": "P-3m1", "property": "phonon-limited electrical resistivity", "method": {"name": "Harmonic phonons and their coupling to the electrons by linear response in r²SCAN, without spin–orbit coupling, and then the Boltzmann equation, whose result our own script scales to the converged plasma energy", "program": "dft", "known_error": "In our tests it gave 0.35 to 1.6 times the measured resistivities of 37 compounds, and typically 0.85 times."}, "notes": ["The mesh of phonons stands for a supercell 12 Å wide. The electrons' smearing of 0.4 eV, with which the phonons were calculated, can hide a weak charge-density wave. For the sums over the Fermi surface, the phonons and their coupling were interpolated onto a much denser mesh.", "The resistivity that is given without an axis is the inverse of the conductivity's mean over directions, the mean free path is a mean too, and the plasma energy a root mean square.", "Spin–orbit coupling is left out, which may matter with Pt.", "In our tests on 20 superconductors, λ in r²SCAN was typically 1.5 times the value inferred from experiment."], "caution": "Some of these results are doubtful; see the notes after them.", "structure": {"cell": {"a": 4.041, "c": 5.301}, "sites": [["Pt", "1a", 0, 0, 0], ["Te", "2d", "1/3", "2/3", 0.2569]], "relaxed_in": "r²SCAN+rVV10", "starting_structure": "a measured one from the Crystallography Open Database"}, "values": {"resistivity_300K_microohm_cm": 33, "resistivity_by_axis_300K_microohm_cm": {"a": 34, "c": 33}, "resistivity_rise_300K_percent_per_K": 0.35, "resistivity_77K_microohm_cm": 6.4, "resistivity_of_8nm_wire_along_best_of_three_axes_300K_microohm_cm": 63, "current_weighted_mean_free_path_300K_nm": 8.4, "drude_lifetime_300K_fs": 12, "electronic_thermal_conductivity_by_wiedemann_franz_300K_W_per_m_K": 22, "plasma_energy_eV": 3.5, "plasma_energy_by_axis_eV": {"a": 3.5, "c": 3.6}, "root_mean_square_fermi_speed_1e6_m_per_s": 0.58, "states_of_both_spins_at_fermi_level_per_eV_per_atom": 0.37, "electron_phonon_coupling_lambda": 0.34, "transport_electron_phonon_coupling": 0.36, "phonon_energy_below_which_half_of_the_transport_coupling_lies_meV": 13, "phonon_energy_below_which_half_of_the_resistivity_at_77K_lies_meV": 12}, "measured": ["Measured: plasma energy 3.43 eV (in the basal plane, at 10 K, from infrared reflectivity, on a single crystal).", "Measured: plasma energy 3.43 eV (in the basal plane, 10 K, Drude-Lorentz fit to infrared conductivity)."], "ground_state": {"method": "r²SCAN+rVV10", "program": "dft", "energy_above_hull_meV_per_atom": 0, "magnetic_order": "none"}, "notes_on_the_results": {"notes": ["A separate calculation in PBEsol, with spin–orbit coupling, gave 21 μΩ cm at 300 K, so either value may be well off.", "The values aren't for the structure given, but for the one to which it relaxes again in r²SCAN without dispersion forces, where its volume is 4.3% larger and its cell's proportions change by 4%.", "In μΩ cm, the resistivity is 1207 times the transport coupling, λ_tr, over the square of the plasma energy in eV, times 0.98 for how fully 300 K excites the phonons, and times 1.00 for the rest: the current favours the states that scatter least, and the bands change within kT of the Fermi level. The rise with temperature and the value at 77 K are by Ziman's formula, which at 77 K lay 10 to 80% above the full Boltzmann equation in our tests.", "The wire is a square one along c, the best of three directions at right angles, whose walls scatter every electron diffusely. Wires in other directions may differ: in our two tests on cubic metals, they gave up to 7% more in NiAl, and about twice as much in ReO₃.", "The mean free path isn't scaled to the converged plasma energy, and its convergence with the mesh for the Fermi surface wasn't checked. With an eighth of the points on the mesh for the Fermi surface, the resistivity comes out 6% lower, and changes by up to 7% along single directions, and the wire's differs by 2%. That is usually mostly the coarser mesh's own error, and no error bar. The full mesh's density of states is within 3% of the converged one. The phonons' own mesh wasn't refined. At q = (0.5, 0, 0) and q = (0.5, 0, 0.5) in the reciprocal axes of the cell that is given, where a distortion would double the primitive cell, the phonons are merely interpolated, so an instability there could be missed."]}, "run_times": {"this_property": ["r²SCAN single point (3 atoms, 144 k-points): 6 s on 4 vCPUs (AMD EPYC).", "r²SCAN relaxation (3 atoms, 486 k-points, 6 steps): 13 s on 4 vCPUs (AMD EPYC).", "r²SCAN relaxation (3 atoms, 3,468 k-points, 5 steps): 14 s on 16 vCPUs (AMD EPYC).", "r²SCAN DFPT electron–phonon coupling with its ground state, Boltzmann resistivity and Eliashberg equations (3 atoms, 486 k-points, 18-point q-mesh, 9,216-point fine k- and q-mesh): 12 min on 16 vCPUs (AMD EPYC).", "Together these used 3.3 vCPU-hours."]}}